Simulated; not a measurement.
{"formula": "Li2MnSnCl8", "space_group": "P2/m", "property": "relaxed structure and formation energy", "method": {"name": "r²SCAN+U+rVV10 (U = 1.7 eV on Mn)", "program": "dft", "known_error": "On oxides and halides with a U in our tests, it missed measured formation enthalpies by 0.03 eV per atom and volumes by 2% on average. Its competing phases and elements may have used any of our builds. Put on one zero, their energies agreed within 0.13 meV per atom in nine of ten, but about one magnetic run in fifty ended in another state."}, "notes": ["A learned potential took the relaxation's first steps, and DFT finished it. No distortion of lower symmetry was looked for, except any that an order of spins or orbitals brings, so the crystal may be unstable against one.", "The values with spin–orbit coupling rest on a further run, with no atom moved and the spins started along c. All the others leave it out.", "The hull is built from a list of measured and predicted phases of these elements, in the same method. Most of those were relaxed by a learned potential and then loosely by DFT, which in a few left the potential's cell as it was.", "The energies of the metals with a U, and of O₂, F₂ and Cl₂, each have a shift that is fitted to measured formation enthalpies.", "A label such as Cl1 counts that element's sites, in the structure's order.", "The formation energy is relative to bcc Li, Mn's fitted energy, grey Sn and Cl₂'s fitted energy.", "Our list of phases has no other structure of this formula, so none was compared.", "Its gap is called direct or indirect in the zone of the magnetic cell, which is twice as large as the crystal's primitive cell and folds its bands.", "In our tests on five chlorides and bromides, the gap in r²SCAN with a U was up to 1.5 eV too narrow.", "r²SCAN+U+rVV10 can choose the wrong magnetic order, or give one to a crystal that really has none."], "structure": {"cell": {"a": 5.835, "b": 7.503, "c": 6.104, "beta": 94.75}, "sites": [["Li", "2i", 0, 0.2315, 0], ["Mn", "1g", 0.5, 0, 0.5], ["Sn", "1h", 0.5, 0.5, 0.5], ["Cl", "2m", 0.228, 0, 0.1776], ["Cl", "2n", 0.2324, 0.5, 0.1711], ["Cl", "4o", 0.2758, 0.2632, 0.662]], "relaxed_in": "r²SCAN+U+rVV10 (U = 1.7 eV on Mn)", "before_relaxation": {"source": "a calculated one from the Alexandria database", "space_group": "P2/m", "cell": {"a": 6.246, "b": 7.551, "c": 6.418, "beta": 99.91}, "sites": [["Li", "2i", 0, 0.2318, 0], ["Mn", "1g", 0.5, 0, 0.5], ["Sn", "1h", 0.5, 0.5, 0.5], ["Cl", "2m", 0.2176, 0, 0.1886], ["Cl", "2n", 0.214, 0.5, 0.1778], ["Cl", "4o", 0.3039, 0.2633, 0.6579]]}}, "values": {"formation_energy_eV_per_atom": -1.541, "energy_above_hull_meV_per_atom": 49, "band_gap_eV": 1.89, "gap_is_direct": false, "least_direct_gap_eV": 1.94, "density_g_per_cm3": 2.94, "volume_Å3_per_atom": 22.19, "magnetic_order": "antiferromagnetic", "kind_of_order_is_decided_in_this_method": true, "net_moment_μB_per_formula_unit": 0.0, "formation_energy_with_spin_orbit_eV_per_atom": -1.539, "band_gap_with_spin_orbit_eV": 1.89, "dimensions_of_bonding": 3, "is_polar": false, "nearest_neighbours_Å": {"Li–Cl": 2.39, "Mn–Cl": 2.42, "Sn–Cl": 2.44}, "neighbours": {"Li": "6 Cl (2 at 2.39, 2 at 2.60 and 2 at 2.73 Å) [LiCl₆ octahedron, uneven bonds, angles 78 to 97°]", "Mn": "6 Cl (2 at 2.42 and 4 at 2.61 Å) [MnCl₆ octahedron, angles 82 to 98°]", "Sn": "6 Cl (2 at 2.44 and 4 at 2.46 Å) [SnCl₆ octahedron]", "Cl1": "2 Li at 2.39 Å and 1 Mn at 2.42 Å", "Cl2": "1 Sn at 2.44 Å and 2 Li at 2.60 Å", "Cl3": "1 Sn at 2.46 Å, 1 Mn at 2.61 Å and 1 Li at 2.73 Å"}, "shortest_distances_of_other_pairs_Å": {"Li–Li": 3.47, "Mn–Sn": 3.75}, "lowest_mixture_of_other_formulas": [{"formula": "Li2SnCl6", "space_group": "P-31m", "share_of_atoms": 0.75, "formation_energy_eV_per_atom": -1.574, "structure_is_from": "our own calculations"}, {"formula": "MnCl2", "space_group": "R-3m", "share_of_atoms": 0.25, "formation_energy_eV_per_atom": -1.635, "structure_is_from": "the Materials Project"}], "energy_above_that_mixture_meV_per_atom": 49}, "notes_on_the_results": {"notes": ["The lowest orders that were compared lie within 1 meV per magnetic atom of each other, so in this method the crystal would order only below about 10 K, if at all, unless other pairs of spins couple more strongly.", "Through its 6 Cl, Li shares edges with 2 Li, and corners with 4 Mn and 4 Sn. Through its 6 Cl, Mn shares edges with 2 Sn, and corners with 8 Li. Through its 6 Cl, Sn shares edges with 2 Mn, and corners with 8 Li.", "The crystal's strongest bonds, judged by their lengths, formed layers before its relaxation, and now form a three-dimensional network. A bond that joins them, Li–Cl, has shortened from 3.15 to 2.73 Å.", "Occupations of the d shells' natural orbitals, out of 1 for each spin, with U = 1.7 eV on Mn: Mn, majority 1.00 × 4, 0.99 and minority 0.11, 0.07, 0.03 × 2, 0.01."]}, "run_times": {"relaxation_and_ground_state": ["The learned potential PET-OMat, first guess at the structure, which DFT may not use (12 atoms): 10 s on 4 vCPUs (Intel Xeon).", "r²SCAN+U+rVV10 single point, 3 runs (12 atoms, spin-polarised): from 16 s (36 k-points, light settings) to 25 s (36 k-points) on 4 vCPUs (Intel Xeon), summing to 58 s.", "r²SCAN+U+rVV10 single point, 16 runs (spin-polarised): from 6 s (24 atoms, 16 k-points, light settings) to 23 s (24 atoms, 48 k-points, light settings) on 16 vCPUs (Intel Xeon), summing to 3.3 min.", "r²SCAN+U+rVV10 relaxation, 2 runs (12 atoms, 36 k-points, spin-polarised): 11 s (2 steps) and 29 s (10 steps) on 16 vCPUs (Intel Xeon).", "r²SCAN+U+rVV10 single point with band energies, 3 runs (24 atoms, spin-polarised): from 24 s (80 k-points, bands at 23 k-points) to 50 s (80 k-points, bands at 67 k-points) on 16 vCPUs (Intel Xeon), summing to 1.7 min.", "r²SCAN+U+rVV10+SOC single point with band energies (24 atoms, 12 k-points, bands at 11 k-points): 37 s on 16 vCPUs (Intel Xeon).", "Together these used 1.7 vCPU-hours."]}}